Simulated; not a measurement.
{"formula": "LaSc2Zr", "space_group": "R3m", "property": "electric field gradients and quadrupole couplings", "method": {"name": "r²SCAN", "program": "dft", "known_error": "These runs use the DFT code's usual PAW data, as the ground state did."}, "notes": ["The gradients are for atoms at rest. Vzz is the tensor's principal value of largest size. A coupling is the size of eQVzz/h, for the isotope's tabulated quadrupole moment Q (Stone, IAEA, INDC(NDS)-0833, 2021). A site's number counts its element's sites in the structure's order.", "The gradients are those of the magnetic state, whose order, uneven filling of the orbitals or slight distortion can give a site a gradient or an asymmetry that the structure's symmetry forbids. Where it makes a site's atoms differ, the largest is given. An NQR line leaves out the hyperfine field of that order, which would split it."], "caution": "Some of these results are doubtful; see the notes after them.", "values": {"sites": {"La": {"Vzz_1e21_V_per_m2": -14.5, "asymmetry": 0.0, "isotope": "139La", "quadrupole_coupling_size_MHz": 72.5, "highest_NQR_line_MHz": 15.5}, "Sc1": {"Vzz_1e21_V_per_m2": 1.19, "asymmetry": 0.0, "Vzz_axis": "along c", "isotope": "45Sc", "quadrupole_coupling_size_MHz": 6.31, "highest_NQR_line_MHz": 1.35}, "Sc2": {"Vzz_1e21_V_per_m2": 0.94, "asymmetry": 0.0, "Vzz_axis": "along c", "isotope": "45Sc", "quadrupole_coupling_size_MHz": 5.01, "highest_NQR_line_MHz": 1.07}, "Zr": {"Vzz_1e21_V_per_m2": 10.6, "asymmetry": 0.0, "isotope": "91Zr", "quadrupole_coupling_size_MHz": 45.0, "highest_NQR_line_MHz": 13.5}}}, "structure": {"cell": {"a": 3.377, "c": 32.599}, "sites": [["La", "3a", 0, 0, 0], ["Sc", "3a", 0, 0, 0.4224], ["Sc", "3a", 0, 0, 0.5754], ["Zr", "3a", 0, 0, 0.1654]], "relaxed_in": "r²SCAN", "starting_structure": "a calculated one from the Alexandria database"}, "ground_state": {"method": "r²SCAN", "program": "dft", "energy_above_hull_meV_per_atom": null, "magnetic_order": "ferrimagnetic", "kind_of_order_is_decided_in_this_method": false}, "notes_on_the_results": {"notes": ["At La and Zr, a coarser mesh of k-points may change the gradient by up to a quarter, or by 0.04 × 10²¹ V/m² where it is small.", "The remaining notes are on the crystal's structure and ground state.", "The magnetic order is undecided, since the lowest states are too close to rank with confidence. DFT often gives a metal weak moments that the real one lacks, so this one's may not be real.", "We don't give the energy above the hull, which is in doubt."]}, "run_times": {"this_property": ["r²SCAN single point with electric field gradients (4 atoms, 10,816 k-points, spin-polarised): 8.1 min on 16 vCPUs (Intel Xeon).", "r²SCAN single point with electric field gradients on a coarser k-mesh as a check (4 atoms, 3,456 k-points, spin-polarised): 5.4 min on 4 vCPUs (Intel Xeon).", "Together these used 2.5 vCPU-hours."]}}